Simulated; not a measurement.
{"formula": "Ba3Ca", "space_group": "P4/mmm", "property": "Bader charges", "method": {"name": "r²SCAN, with Bader's analysis of the density", "program": "our DFT code", "known_error": "In our tests on over 100 crystals, our DFT code's and VASP's mean charges of an element differed by 0.01 e in the median, and by about 0.3 e at most, in perchlorates, where our DFT code's match a calculation with all the electrons."}, "notes": ["Sites are numbered by element in the order of the structure's list, and are given only where an element's atoms differ by 0.05 e or more.", "A Bader charge is not an oxidation state: in a salt it's usually smaller, and in an alloy it also counts how the atoms share the space.", "Our own script averages the atoms' charges, and gives any maximum of the density on a bond between two like atoms of a non-metal or metalloid to those atoms.", "Electrons between the atoms, as in an electride, count as an atom's unless the density has a maximum there."], "caution": "The crystal's structure or ground state is in some doubt; see the notes after the results.", "values": {"mean_charges_e": {"Ba": 0.3, "Ca": -0.91}, "charges_of_unlike_sites_e": {"Ba1": 0.05, "Ba2": 0.43}, "mean_basin_volumes_Å3": {"Ba": 56.4, "Ca": 70.9}}, "structure": {"cell": {"a": 5.015, "c": 9.55}, "sites": [["Ba", "1a", 0, 0, 0], ["Ba", "2h", 0.5, 0.5, 0.2705], ["Ca", "1b", 0, 0, 0.5]], "relaxed_in": "r²SCAN", "starting_structure": "a calculated one from the Alexandria database"}, "ground_state": {"method": "r²SCAN", "program": "our DFT code", "energy_above_hull_meV_per_atom": 19, "magnetic_order": "ferromagnetic"}, "notes_on_the_results": {"notes": ["The remaining notes are on the crystal's structure and ground state.", "DFT often gives a metal weak moments that the real one lacks, so this one's may not be real."]}, "run_times": {"this_property": ["Our DFT code, r²SCAN single point with Bader charges (4 atoms, 968 k-points, spin-polarised): 1.7 min on 4 vCPUs (AMD EPYC)."]}}